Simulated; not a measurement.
{"formula": "Bi4GeS7", "space_group": "Cm", "property": "band gap under pressure", "method": {"name": "r²SCAN+rVV10, from cells of slightly less and more volume with the shape and atoms relaxed, at 0 K", "program": "dft", "known_error": "In our tests of r²SCAN on nine mostly stiff crystals without moments, the gap's dE/d ln V was on average 1.0 eV from the measured one and its dE/dP 7 meV per GPa, though a soft crystal's error per GPa can be many times that."}, "notes": ["The values leave out spin–orbit coupling.", "The remaining notes are on the crystal's structure and ground state.", "The ground state's two gaps alone don't show whether spin–orbit coupling has inverted the bands.", "Without spin–orbit coupling, the gap in r²SCAN+rVV10 of a compound of Pb, Bi or Po can be far wider than the real one, as it is in PbTe and Bi₂Te₃.", "With spin–orbit coupling a gap in r²SCAN+rVV10 is usually too narrow, unless the bands are inverted, so it needn't be nearer the real one than the gap without."], "caution": "Some of these results are doubtful; see the notes after them.", "values": {"gap_slope_with_pressure_meV_per_GPa": null, "gap_slope_with_log_volume_eV": null, "least_direct_gap_slope_with_log_volume_eV": null, "hydrostatic_bulk_modulus_GPa": null}, "structure": {"cell": {"a": 12.954, "b": 3.948, "c": 11.982, "beta": 105.05}, "sites": [["Bi", "2a", 0, 0, 0], ["Bi", "2a", 0.1419, 0, 0.426], ["Bi", "2a", 0.3061, 0, 0.1527], ["Bi", "2a", 0.6611, 0, 0.7484], ["Ge", "2a", 0.8962, 0, 0.5712], ["S", "2a", 0.0243, 0, 0.7722], ["S", "2a", 0.2789, 0, 0.6389], ["S", "2a", 0.3456, 0, 0.9436], ["S", "2a", 0.5272, 0, 0.5316], ["S", "2a", 0.662, 0, 0.0276], ["S", "2a", 0.7525, 0, 0.3532], ["S", "2a", 0.9615, 0, 0.2131]], "relaxed_in": "r²SCAN+rVV10", "starting_structure": "a calculated one from the Alexandria database"}, "ground_state": {"method": "r²SCAN+rVV10", "program": "dft", "energy_above_hull_meV_per_atom": 49, "band_gap_eV": 1.02, "band_gap_with_spin_orbit_eV": 0.31, "magnetic_order": "none"}, "notes_on_the_results": {"notes": ["Under pressure the cell's shape doesn't follow smoothly, so the numbers that follow may be far off, and don't count as results. With 2% less and more volume (steps of 0.02 in ln V), and the shape and atoms relaxed, the pressure changes by +1.27 and −1.14 GPa, which is a bulk modulus of 60.2 GPa. Each 1% of volume changes a by −0.24%, b by 0.14% and c by 1.16%, and the angles too. The r²SCAN+rVV10 gap changes by −110 meV when squeezed and by +72 meV when stretched. Those make no single slope. The squeezed side alone gives a dE/d ln V of 5.51 eV and the stretched side 3.60, and neither counts as a result. The least direct gap changes by −110 meV when squeezed and by +96 meV when stretched. Those make no single slope. The squeezed side alone gives a dE/d ln V of 5.51 eV and the stretched side 4.82, and neither counts as a result.", "Its elastic constants didn't settle whether the structure is mechanically stable, and these results are for it with its symmetry kept.", "The remaining notes are on the crystal's structure and ground state.", "The crystal's relaxation moved far from the starting structure.", "The crystal's strongest bonds, judged by their lengths, formed layers before its relaxation, and now form a three-dimensional network."]}, "run_times": {"this_property": ["r²SCAN+rVV10 relaxation in a fixed cell, 9 runs (12 atoms, 150 k-points): from 41 s (6 steps) to 75 s (11 steps) on 16 vCPUs (AMD EPYC), summing to 8.6 min.", "r²SCAN+rVV10 single point with band energies, 3 runs (12 atoms, 36 k-points): from 8 s (bands at 54 k-points) to 9 s (bands at 40 k-points) on 16 vCPUs (AMD EPYC), summing to 26 s.", "Together these used 2.4 vCPU-hours."]}}